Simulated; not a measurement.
{"material": "amorphous SiO₂/largely crystalline HfO₂ with an oxide layer of 75% Al and 25% Ac", "family": "dipole layers between amorphous silica and largely crystalline hafnia", "design": {"dopant": "Ac", "codopant": "Al", "share": 75}, "added_cations_1e14_per_cm2": {"Ac": 1.81, "Al": 5.44}, "method": "Learned potentials made this structure. NEP89 quenched the two films, and PET-MAD relaxed them, and then, with every mass set to 25 u, melted the middle of the stack at 5000 K, held it at 3200 K for 4.5 ps, cooled it to 1400 K in 9 ps and then to 100 K, and relaxed it. r²SCAN at 500 eV (PAW, Γ point, dipole correction) then relaxed it for up to 12 steps, towards 0.12 eV/Å. Atoms tagged 0 stayed where the potentials put them, and those tagged 2 moved as one body. The undoped stacks' and crystalline oxides' values were calculated beforehand in the DFT code, with the same PAW files. A threshold shift is the vacuum step of a blank, which is the same stack with a layer of HfO₂, less this stack's.", "check_against_measurements": "This method missed its check: for six elements, differences between mean shifts were 0.32 V off, where 0.25 was allowed and predicting no change gives 0.44. That supports a large change's direction, and not its size. The other quantities are unchecked. No measured shift was compared for Ac. Measured with Al alone, in other stacks: +40 mV for each 10¹⁴/cm² (Suarez-Segovia et al., IEEE Electron Device Letters), and +0.12 V for 0.56 nm of its oxide (Zheng et al., IEEE Transactions on Electron Devices, 2022).", "limits": "There is no silicon channel, gate metal or fixed charge, and the layer was put at the interface by hand. The potentials have no explicit long-range electrostatics. PET-MAD's energies favour large dipoles more than r²SCAN's do, so it probably exaggerates differences between layers. The slab's free faces can set its gap. The melt's height is fixed by an assumed volume for each oxide, which the added thickness mostly repeats.", "note": "This is one small glass. Its step scatters from glass to glass by 0.6 to 1.2 V, depending on the layer, so only the mean of many is a prediction. A state's shares are as the DFT code divides it among the atoms, and another division would give other shares.", "zero_of_the_shifts": "The blank only adds HfO₂ to HfO₂, which should shift nothing, yet its vacuum step lies 0.26 ± 0.05 V from that of the stack with no layer, for an unknown cause. So the zero of these shifts is unsure by about that much, and those from the blank were mostly more negative than the measured ones. This layer's mean shift is negative from the blank and positive from the stack with no layer, so the calculation doesn't show which way it moves a threshold.", "threshold_shift_of_all_cells_V": {"mean": -0.082, "standard_error": 0.082, "cells": 128, "mean_from_the_stack_with_no_layer": 0.183}, "r2SCAN": {"vacuum_step_hafnia_less_silica_eV": -1.489, "slab_gap_eV": 3.747, "highest_filled_state_shares": {"O": 0.94, "Si": 0.0, "Hf": 0.01, "Al": 0.02, "Ac": 0.02}, "lowest_empty_state_shares": {"O": 0.44, "Si": 0.0, "Hf": 0.56, "Al": 0.0, "Ac": 0.0}, "threshold_shift_V": -0.302, "largest_force_left_eV_per_angstrom": 0.119, "dopants": {"Ac": {"effective_coordination_number": 6.12, "oxygen_bond_angstrom": 2.575, "share_of_its_oxygens_on_Si": 0.17, "share_of_its_oxygens_on_Hf": 0.67}, "Al": {"effective_coordination_number": 3.92, "oxygen_bond_angstrom": 1.767, "share_of_its_oxygens_on_Si": 0.18, "share_of_its_oxygens_on_Hf": 0.59}}, "Si_O_Si_bridges": 45, "oxygens_on_one_Si": 6, "O_O_bonds": 0}, "structure_from_the_learned_potentials": {"cell_angstrom": [10.5, 10.5, 29.0], "elements": "O O Si O Si O Si O O O O Si O Si O O Si O O O O O O Si O O O O Si O O O Si Si Si O O Si O O Si O Si O O Si Si O O Si O Si Si O Si Si O O O O O O O O O O O Si O O Si Si Hf O O Hf O Hf Hf O O O O O O Hf O Hf O O O O O Hf Hf O Hf Hf O O Hf Hf O O Hf Hf Hf O O Hf O Hf O O O O O O Hf Hf O O O Hf O Hf O O O O O O O O O O O O Hf O O O Hf Hf O O O O O Al O Al O O O O Al O Al Al O Al Ac Ac", "tags": "11100011000100101010111111001111011110100100110001010000101110011011010122222211221222221121222212211121121121211122221212121121112111112112112111111111111111111111", "positions_angstrom": [[8.041, 3.446, 10.233], [3.644, 5.49, 9.914], [0.655, 6.044, 10.796], [10.055, 2.446, 9.043], [4.059, 4.326, 6.093], [10.076, 6.903, 7.885], [3.455, 6.342, 11.278], [9.309, 4.902, 14.035], [9.13, 8.247, 6.006], [6.52, 6.773, 7.848], [8.006, 0.011, 5.938], [4.517, 9.106, 10.819], [5.602, 4.932, 6.027], [1.937, 6.441, 5.785], [1.103, 7.284, 9.833], [5.473, 0.71, 6.675], [6.384, 5.844, 11.954], [7.048, 4.171, 8.08], [7.345, 7.131, 12.226], [9.766, 10.467, 7.791], [9.038, 0.458, 10.291], [5.625, 8.283, 9.978], [4.13, 0.031, 10.076], [3.054, 1.236, 9.6], [5.272, 3.421, 9.606], [9.736, 6.375, 11.514], [3.003, 5.303, 5.247], [2.064, 6.485, 7.41], [9.323, 10.451, 11.799], [0.795, 2.404, 15.543], [2.948, 2.877, 9.793], [4.777, 5.998, 12.244], [3.913, 1.186, 6.519], [8.633, 7.552, 11.301], [6.722, 4.108, 9.618], [5.055, 9.36, 12.341], [1.95, 5.896, 11.785], [9.46, 9.825, 6.301], [6.544, 5.531, 10.37], [7.665, 1.368, 8.133], [1.809, 9.397, 6.042], [8.15, 7.749, 9.766], [6.841, 5.403, 7.024], [6.835, 9.361, 8.051], [9.417, 8.843, 11.801], [9.689, 3.515, 10.226], [6.793, 7.977, 8.907], [0.389, 10.054, 5.517], [3.007, 0.001, 5.81], [4.212, 10.018, 13.57], [3.948, 2.685, 5.801], [3.822, 4.081, 9.152], [1.074, 7.456, 8.246], [0.328, 6.162, 5.48], [9.141, 1.09, 8.807], [9.542, 6.713, 6.358], [2.058, 2.345, 12.995], [3.537, 4.511, 7.574], [5.27, 0.651, 14.178], [3.751, 9.157, 14.914], [0.235, 4.724, 9.918], [3.166, 1.264, 7.965], [1.465, 8.93, 7.605], [9.749, 3.406, 11.87], [3.383, 7.947, 11.014], [2.218, 7.992, 5.28], [0.173, 0.508, 12.489], [8.632, 3.856, 12.96], [8.254, 5.712, 6.245], [1.822, 0.874, 10.608], [6.946, 0.243, 7.181], [1.714, 0.975, 12.255], [9.766, 8.861, 23.316], [2.762, 2.364, 21.747], [8.011, 4.768, 23.742], [8.014, 0.954, 22.227], [9.76, 2.366, 21.744], [4.513, 0.954, 22.23], [6.393, 4.054, 19.608], [9.948, 2.645, 17.823], [2.762, 7.611, 21.73], [1.014, 10.006, 23.748], [7.641, 8.65, 19.691], [8.017, 10.01, 23.748], [9.764, 5.084, 21.928], [6.264, 8.862, 23.32], [6.262, 10.338, 21.938], [1.016, 6.199, 22.21], [1.259, 10.062, 15.855], [7.949, 0.784, 20.12], [4.51, 10.009, 23.753], [5.655, 5.326, 18.246], [9.769, 7.612, 21.728], [2.764, 3.617, 23.328], [6.263, 3.62, 23.324], [8.012, 2.324, 23.7], [2.892, 2.088, 19.684], [9.762, 3.618, 23.326], [9.765, 10.338, 21.932], [10.006, 7.67, 18.156], [7.328, 0.727, 14.424], [10.288, 3.099, 19.801], [4.515, 2.322, 23.704], [6.328, 2.8, 17.985], [6.209, 7.146, 19.219], [1.014, 0.953, 22.226], [9.438, 3.378, 15.766], [1.777, 6.557, 19.643], [1.014, 7.563, 23.686], [9.691, 9.036, 19.432], [1.014, 4.762, 23.744], [3.141, 5.204, 19.108], [2.527, 4.618, 14.685], [9.674, 0.053, 18.115], [6.264, 5.085, 21.922], [8.017, 7.569, 23.682], [6.259, 2.364, 21.743], [2.766, 5.082, 21.93], [2.723, 8.316, 19.589], [8.014, 6.202, 22.208], [1.107, 9.31, 19.961], [4.515, 4.766, 23.744], [7.541, 5.831, 20.026], [2.764, 8.86, 23.318], [0.915, 1.48, 20.122], [7.992, 1.642, 18.172], [1.01, 2.319, 23.701], [4.263, 3.575, 19.692], [7.138, 9.521, 15.265], [4.448, 6.352, 20.145], [6.266, 7.615, 21.73], [6.442, 6.476, 14.896], [1.62, 3.856, 19.461], [2.466, 1.271, 17.903], [3.784, 2.427, 15.622], [3.073, 5.373, 17.163], [4.517, 7.568, 23.682], [6.276, 7.812, 17.384], [6.248, 10.131, 19.77], [2.764, 10.336, 21.934], [2.98, 8.75, 17.609], [4.491, 0.887, 20.098], [4.514, 6.201, 22.209], [0.697, 0.951, 17.042], [8.748, 7.2, 15.716], [8.332, 1.572, 16.124], [6.524, 0.221, 17.924], [1.332, 7.222, 15.83], [8.038, 0.296, 12.694], [10.208, 6.904, 16.636], [7.132, 4.554, 12.692], [2.356, 2.882, 14.636], [2.807, 10.432, 12.884], [4.81, 8.766, 19.628], [8.37, 2.629, 13.97], [0.091, 5.128, 16.469], [7.046, 7.906, 15.86], [8.285, 3.286, 19.58], [8.044, 5.771, 14.965], [2.305, 8.683, 15.978], [7.782, 4.45, 16.112], [1.788, 5.483, 15.947], [5.188, 4.488, 16.043], [4.478, 0.381, 16.709]]}, "structure_after_r2SCAN": {"cell_angstrom": [10.5, 10.5, 29.0], "elements": "O O Si O Si O Si O O O O Si O Si O O Si O O O O O O Si O O O O Si O O O Si Si Si O O Si O O Si O Si O O Si Si O O Si O Si Si O Si Si O O O O O O O O O O O Si O O Si Si Hf O O Hf O Hf Hf O O O O O O Hf O Hf O O O O O Hf Hf O Hf Hf O O Hf Hf O O Hf Hf Hf O O Hf O Hf O O O O O O Hf Hf O O O Hf O Hf O O O O O O O O O O O O Hf O O O Hf Hf O O O O O Al O Al O O O O Al O Al Al O Al Ac Ac", "tags": "11100011000100101010111111001111011110100100110001010000101110011011010122222211221222221121222212211121121121211122221212121121112111112112112111111111111111111111", "positions_angstrom": [[8.006, 3.42, 10.215], [3.597, 5.473, 9.888], [0.601, 6.072, 10.787], [10.055, 2.446, 9.043], [4.059, 4.326, 6.093], [10.076, 6.903, 7.885], [3.395, 6.335, 11.238], [9.111, 5.004, 14.0], [9.13, 8.247, 6.006], [6.52, 6.773, 7.848], [8.006, 0.011, 5.938], [4.47, 9.1, 10.811], [5.602, 4.932, 6.027], [1.937, 6.441, 5.785], [1.071, 7.308, 9.831], [5.473, 0.71, 6.675], [6.301, 5.824, 11.914], [7.048, 4.171, 8.08], [7.273, 7.091, 12.218], [9.766, 10.467, 7.791], [8.987, 0.437, 10.266], [5.619, 8.31, 9.982], [4.06, 0.027, 10.088], [2.995, 1.229, 9.602], [5.243, 3.394, 9.583], [9.714, 6.444, 11.53], [3.003, 5.303, 5.247], [2.064, 6.485, 7.41], [9.155, 10.51, 11.815], [0.535, 2.491, 15.56], [2.912, 2.87, 9.791], [4.704, 5.99, 12.204], [3.913, 1.186, 6.519], [8.566, 7.573, 11.335], [6.688, 4.087, 9.608], [4.919, 9.341, 12.364], [1.901, 5.891, 11.76], [9.46, 9.825, 6.301], [6.489, 5.522, 10.331], [7.665, 1.368, 8.133], [1.809, 9.397, 6.042], [8.136, 7.741, 9.778], [6.841, 5.403, 7.024], [6.835, 9.361, 8.051], [9.213, 8.9, 11.91], [9.655, 3.532, 10.21], [6.793, 7.977, 8.907], [0.389, 10.054, 5.517], [3.007, 0.001, 5.81], [4.024, 9.995, 13.567], [3.948, 2.685, 5.801], [3.793, 4.061, 9.148], [1.074, 7.456, 8.246], [0.328, 6.162, 5.48], [9.141, 1.09, 8.807], [9.542, 6.713, 6.358], [1.898, 2.349, 13.002], [3.537, 4.511, 7.574], [5.048, 0.627, 14.215], [3.481, 9.128, 14.872], [0.163, 4.77, 9.888], [3.166, 1.264, 7.965], [1.465, 8.93, 7.605], [9.705, 3.489, 11.855], [3.343, 7.929, 10.941], [2.218, 7.992, 5.28], [0.031, 0.542, 12.468], [8.548, 3.899, 12.924], [8.254, 5.712, 6.245], [1.73, 0.898, 10.581], [6.946, 0.243, 7.181], [1.575, 0.991, 12.232], [9.377, 9.394, 23.277], [2.374, 2.896, 21.708], [7.623, 5.3, 23.703], [7.626, 1.486, 22.188], [9.372, 2.898, 21.705], [4.125, 1.486, 22.191], [6.048, 4.493, 19.606], [9.615, 2.825, 17.787], [2.374, 8.144, 21.691], [0.626, 10.538, 23.709], [7.27, 9.077, 19.619], [7.629, 10.542, 23.709], [9.376, 5.617, 21.889], [5.876, 9.395, 23.281], [5.874, 10.871, 21.899], [0.627, 6.732, 22.171], [1.083, 10.223, 15.925], [7.537, 1.311, 20.083], [4.122, 10.542, 23.714], [5.246, 5.734, 18.251], [9.381, 8.145, 21.689], [2.376, 4.15, 23.289], [5.875, 4.153, 23.284], [7.623, 2.856, 23.66], [2.53, 2.5, 19.639], [9.374, 4.151, 23.287], [9.377, 10.871, 21.893], [9.653, 7.832, 18.091], [7.108, 0.84, 14.376], [9.927, 3.488, 19.694], [4.127, 2.854, 23.665], [5.937, 3.214, 18.007], [5.817, 7.59, 19.061], [0.626, 1.485, 22.187], [9.189, 3.493, 15.729], [1.359, 6.911, 19.718], [0.625, 8.096, 23.647], [9.342, 9.228, 19.339], [0.626, 5.294, 23.705], [2.766, 5.61, 19.082], [2.214, 4.679, 14.674], [9.296, 0.263, 18.085], [5.876, 5.618, 21.883], [7.628, 8.102, 23.642], [5.871, 2.897, 21.704], [2.377, 5.615, 21.891], [2.378, 8.649, 19.55], [7.626, 6.735, 22.169], [0.753, 9.671, 19.795], [4.127, 5.299, 23.705], [7.132, 6.321, 19.985], [2.375, 9.393, 23.279], [0.556, 1.893, 20.107], [7.575, 2.039, 18.114], [0.621, 2.851, 23.662], [3.883, 4.025, 19.708], [7.171, 9.605, 15.089], [4.006, 6.913, 20.075], [5.877, 8.148, 21.69], [6.192, 6.589, 14.819], [1.25, 4.238, 19.339], [2.139, 1.482, 17.959], [3.524, 2.506, 15.617], [2.709, 5.588, 17.132], [4.129, 8.101, 23.642], [5.994, 8.155, 17.209], [5.897, 10.567, 19.778], [2.375, 10.869, 21.895], [2.625, 8.753, 17.552], [4.139, 1.347, 20.097], [4.126, 6.734, 22.17], [0.39, 1.084, 17.089], [8.477, 7.258, 15.655], [7.952, 1.772, 16.101], [6.15, 0.608, 17.91], [0.984, 7.328, 15.725], [7.845, 0.472, 12.61], [9.906, 7.016, 16.601], [7.015, 4.517, 12.634], [2.098, 2.939, 14.642], [2.652, 10.425, 12.832], [4.455, 9.259, 19.407], [8.337, 2.659, 13.92], [-0.204, 5.245, 16.47], [6.831, 8.038, 15.716], [7.956, 3.793, 19.457], [7.777, 5.846, 14.885], [1.998, 8.744, 15.903], [7.494, 4.53, 16.014], [1.46, 5.594, 15.887], [4.848, 4.653, 16.07], [4.077, 0.414, 16.736]]}, "run_times": ["melt and quench of 2 cells with the learned potential PET-MAD, 64 runs (164 atoms): 2,962 to 7,570 s each on 4 vCPUs (AMD EPYC).", "r²SCAN relaxation, 128 runs (164 atoms): 256 to 1,338 s each on 16 vCPUs (AMD EPYC, Intel Xeon).", "HSE06 single point, 4 runs (164 atoms): 573 to 1,251 s each on 16 vCPUs (AMD EPYC, Intel Xeon)."]}